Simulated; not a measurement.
{"formula": "Ba4AlNbO8", "space_group": "Cmmm", "property": "Bader charges", "method": {"name": "r²SCAN, with Bader's analysis of the density", "program": "our DFT code", "known_error": "In our tests on over 100 crystals, our DFT code's and VASP's mean charges of an element differed by 0.01 e in the median, and by about 0.3 e at most, in perchlorates, where our DFT code's match a calculation with all the electrons."}, "notes": ["Sites are numbered by element in the order of the structure's list, and are given only where an element's atoms differ by 0.05 e or more.", "A Bader charge is not an oxidation state: in a salt it's usually smaller, and in an alloy it also counts how the atoms share the space.", "Our own script averages the atoms' charges, and gives any maximum of the density on a bond between two like atoms of a non-metal or metalloid to those atoms.", "The remaining notes are on the crystal's structure and ground state.", "In a wide-gap oxide of Ti, V, Nb, Ta, Mo or W, the gap in r²SCAN is typically 0 to 15% below the measured edge of absorption, by our tests."], "values": {"mean_charges_e": {"Ba": 1.54, "Al": 2.58, "Nb": 2.79, "O": -1.44}, "charges_of_unlike_sites_e": {"O1": -1.55, "O2": -1.37, "O3": -1.42}, "mean_basin_volumes_Å3": {"Ba": 22.9, "Al": 3.5, "Nb": 8.8, "O": 13.8}}, "structure": {"cell": {"a": 5.666, "b": 13.356, "c": 5.657}, "sites": [["Ba", "4i", 0, 0.3518, 0], ["Ba", "4j", 0, 0.1442, 0.5], ["Al", "2a", 0, 0, 0], ["Nb", "2c", 0.5, 0, 0.5], ["O", "4i", 0, 0.1443, 0], ["O", "4j", 0, 0.349, 0.5], ["O", "8o", 0.2504, 0, 0.2502]], "relaxed_in": "r²SCAN", "starting_structure": "a calculated one, made by putting other elements into a structure from the Materials Project or the Crystallography Open Database and relaxing it with the learned potential PET-OMat"}, "ground_state": {"method": "r²SCAN", "program": "our DFT code", "energy_above_hull_meV_per_atom": 20, "magnetic_order": "none"}, "notes_on_the_results": {"notes": ["The remaining notes are on the crystal's structure and ground state.", "The crystal lies 20 meV per atom above another structure of this formula, one built by analogy with a form of Sr₄AlNbO₈, in space group P2_1/c."]}, "run_times": {"this_property": ["Our DFT code, r²SCAN single point with Bader charges (14 atoms, 200 k-points): 19 s on 4 vCPUs (AMD EPYC)."]}}